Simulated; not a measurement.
{"material": "amorphous Hf₈₀La₂₀ oxide", "nominal_atomic_percent": {"Hf": 27.59, "La": 6.9, "O": 65.52}, "how_its_cells_were_made": "The learned potential PET-MAD-S 1.6 cooled 6 melts of about 100 atoms (starting temperature 4400 K) at 96 to 98 K/ps, with its pressure corrected to DFT's, to 45% of their starting temperature, and then to 300 K in a few ps. VASP, in r²SCAN+rVV10 without spin, then relaxed each glass's atoms and volume at 0 K. Springs kept the hot anions from pairing. So fast a quench leaves more disorder than a real glass has, and the composition may really crystallise or unmix.", "cell": "Number 6 of 6. One cell's values scatter about the glass's.", "atoms_in_the_cell": {"Hf": 28, "La": 8, "O": 68}, "structure": {"method": "A learned potential's quench, last relaxed in r²SCAN+rVV10 by our DFT code.", "cubic_cell_side_angstrom": 11.211, "positions_angstrom": {"Hf": [[4.88, 8.87, 7.05], [2.0, 9.64, 2.49], [9.24, 9.34, 3.13], [10.85, 7.1, 5.47], [8.6, 7.92, 8.24], [0.18, 0.55, 3.8], [2.8, 6.3, 7.46], [5.26, 3.39, 3.02], [1.16, 1.4, 6.93], [6.34, 1.26, 5.27], [3.19, 0.89, 0.98], [8.62, 3.01, 2.62], [10.55, 1.8, 9.45], [9.24, 10.67, 6.02], [1.19, 9.22, 7.46], [6.27, 0.19, 1.67], [0.42, 2.69, 1.14], [4.18, 0.64, 8.3], [9.9, 4.59, 7.49], [4.16, 3.55, 6.18], [7.43, 10.59, 9.22], [6.18, 8.95, 4.16], [7.46, 2.44, 8.1], [0.44, 6.92, 9.5], [5.59, 5.66, 9.08], [7.55, 8.49, 0.52], [5.75, 6.04, 1.42], [3.43, 0.02, 4.82]], "La": [[7.49, 5.58, 5.03], [0.9, 4.01, 4.31], [10.43, 6.23, 2.01], [8.29, 4.7, 10.66], [3.54, 6.75, 4.04], [10.92, 9.82, 10.97], [3.72, 8.84, 10.74], [2.86, 3.58, 9.98]], "O": [[6.54, 3.8, 9.26], [4.28, 9.27, 4.77], [0.3, 7.34, 0.17], [9.98, 5.85, 9.12], [10.5, 2.34, 3.16], [9.59, 7.53, 3.89], [2.01, 10.25, 0.56], [8.99, 4.81, 3.49], [7.71, 1.5, 1.65], [6.11, 0.88, 8.8], [3.39, 1.24, 10.06], [4.9, 1.82, 1.79], [1.31, 1.08, 2.15], [10.84, 0.68, 5.85], [5.0, 11.12, 6.36], [6.63, 8.98, 8.14], [1.81, 8.57, 9.26], [4.46, 7.23, 8.37], [3.03, 2.27, 7.47], [2.89, 8.18, 6.63], [11.17, 9.93, 2.54], [4.39, 2.05, 4.63], [5.9, 7.18, 3.16], [2.02, 5.67, 9.19], [5.24, 4.64, 4.85], [7.8, 6.46, 0.95], [9.43, 11.18, 3.93], [4.26, 4.71, 7.86], [8.67, 0.96, 9.12], [7.36, 6.49, 9.09], [0.98, 6.6, 4.06], [9.65, 3.71, 1.0], [4.69, 10.73, 0.54], [7.25, 9.47, 2.37], [5.97, 7.65, 5.8], [7.17, 10.51, 0.0], [10.86, 9.12, 6.03], [6.72, 4.23, 1.88], [1.65, 10.32, 4.4], [10.68, 0.98, 0.05], [9.18, 3.31, 9.0], [9.44, 8.6, 1.29], [2.7, 5.04, 5.81], [2.99, 8.0, 2.18], [8.81, 9.94, 7.76], [7.99, 9.38, 4.97], [0.38, 0.29, 8.53], [5.65, 7.82, 0.38], [7.94, 1.0, 6.42], [9.08, 6.69, 6.66], [4.21, 9.95, 8.72], [4.87, 5.35, 10.86], [10.64, 8.51, 8.71], [1.76, 1.72, 4.95], [10.76, 5.03, 5.75], [7.02, 2.72, 4.05], [0.09, 2.98, 7.59], [8.55, 8.86, 10.06], [0.84, 6.98, 7.21], [5.8, 2.56, 6.82], [6.0, 11.11, 3.8], [0.75, 4.45, 2.13], [4.24, 5.04, 2.44], [8.16, 3.99, 6.76], [0.54, 3.2, 10.34], [3.47, 11.01, 2.81], [2.41, 10.91, 6.89], [2.5, 2.82, 0.83]]}}, "density": {"method": "The volume that VASP's r²SCAN+rVV10 gave after the learned potential's quench.", "known_error": "It was 4% from the measured density (root mean square) in 45 oxide glasses and dense films.", "g_per_cm3": 8.48}, "thermal_conductivity": {"method": "Calculated by the harmonic theory of Allen and Feldman, in r²SCAN+rVV10 without spin, by our plane-wave PAW DFT code. That relaxed the cell's atoms again at its volume, to 0.003 eV/Å, and found its force constants by perturbation theory, at 500 eV and Γ. They were interpolated to 4×4×4 wavevectors, with the long-ranged forces of the Born charges. A mode's diffusivity sums its couplings to the others by the heat flux, and we gave that sum's delta function a Gaussian's standard deviation of 1 meV, which is four spacings of the lower half of the modes. The modes have Bose–Einstein statistics, and the structure is frozen at every temperature. Anharmonicity, the long free paths of sound waves, any electrons' heat and a film's interfaces are left out.", "known_error": "It usually reads low, and it failed its check on films. For about 55 bulk oxide glasses at room temperature, it gave a median 0.8 of the measured value, and 0.65 to 1.1 for eight in ten. About a quarter of those were measured as diffusivities, which we multiplied by our own heat capacities. For 19 oxide and nitride films the median was 0.8 too, but that range was 0.5 to 1.6, and it predicted the changes between one laboratory's films no better than assuming none. In–Zn and In–Ga–Zn oxides read 0.45 to 0.75, and no oxide of Hf or Zr could be checked. Other temperatures are nearly unchecked, and the cold values can be much lower still, as Si₃N₄'s was at 100 K.", "at_300_k_w_per_m_k": 0.773, "along_x_y_and_z_at_300_k_w_per_m_k": [0.762, 0.792, 0.763], "by_temperature_w_per_m_k": {"100 K": 0.394, "150 K": 0.536, "200 K": 0.642, "250 K": 0.719, "300 K": 0.773, "400 K": 0.839, "500 K": 0.876, "600 K": 0.897}}, "dielectric_response": {"method": "Perturbation theory in r²SCAN+rVV10 by our DFT code, on a shifted 2×2×2 mesh, with the ions' part from the harmonic modes at Γ. One soft mode can dominate that part in a cell.", "known_error": "These weren't themselves checked against measurements. In 356 oxide cells both constants were a median 2% above those of a method in VASP, whose static constant erred by about 25% against measured oxides. That one was 1.6 to 1.8 times too high for five of nine films with much La or Zr, and only 0.4 to 0.6 of the four highest measured constants, those of Nb₂O₅, SrTa₂O₆, LaLuO₃ and a bismuth borate.", "electronic_dielectric_constant": 4.24, "static_dielectric_constant": 20.3, "mean_born_charges_e": {"Hf": 4.86, "La": 4.28, "O": -2.5}}, "run_times": ["r²SCAN+rVV10 relaxation, perturbation theory with a field and Allen–Feldman sums in our DFT code (104 atoms): 1,147 s on 16 vCPUs (AMD EPYC)."]}